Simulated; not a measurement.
{"formula": "Ba5Bi3O11", "space_group": "Amm2", "property": "band gap", "method": {"name": "HSE06, without phonons or spin–orbit coupling", "program": "dft", "known_error": "We have no test on such magnets, and in our tests on 44 magnetic insulators of 3d metals HSE06 missed the measured gap by 0.7 eV on average."}, "notes": ["Whether the gap is direct is judged in the zone of the magnetic cell, which is twice as large as the crystal's primitive cell and folds its bands.", "Spin–orbit coupling, which is left out, may narrow or close this gap.", "In our tests on 266 insulators with bismuth, it took 0.45 eV off the gap in the median, and up to 1.7.", "HSE06 with spin–orbit coupling isn't set up here for magnets.", "The remaining notes are on the crystal's structure and ground state.", "Without a U, r²SCAN can turn an insulating oxide or halide with moments into a metal.", "r²SCAN can give a metal moments that are too large, or that the real one lacks, and can choose the wrong order."], "caution": "The crystal's structure or ground state is in some doubt; see the notes after the results.", "values": {"band_gap_eV": 0.53, "gap_type": "direct", "least_direct_gap_eV": 0.53, "band_gap_with_spin_orbit_eV": null, "sizes_of_the_largest_moments_within_atomic_spheres_μB": {"O": 0.2}}, "structure": {"cell": {"a": 9.127, "b": 8.747, "c": 8.791}, "sites": [["Ba", "2a", 0, 0, 0], ["Ba", "8f", 0.2741, 0.2527, 0.2702], ["Bi", "2a", 0, 0, 0.4893], ["Bi", "2b", 0.5, 0, 0.0188], ["Bi", "2b", 0.5, 0, 0.5112], ["O", "2a", 0, 0, 0.7257], ["O", "2b", 0.5, 0, 0.2585], ["O", "2b", 0.5, 0, 0.7769], ["O", "4c", 0.25, 0, 0.4856], ["O", "4c", 0.2698, 0, 0.0279], ["O", "4d", 0, 0.2136, 0.3656], ["O", "4e", 0.5, 0.2415, 0.0106]], "relaxed_in": "r²SCAN", "starting_structure": "a calculated one from the Alexandria database"}, "ground_state": {"method": "r²SCAN", "program": "dft", "energy_above_hull_meV_per_atom": 75, "band_gap_eV": 0.0, "band_gap_with_spin_orbit_eV": 0.0, "magnetic_order": "antiferromagnetic"}, "notes_on_the_results": {"notes": ["The structure was relaxed as a metal's, since r²SCAN leaves it no gap.", "The remaining notes are on the crystal's structure and ground state.", "By the formula's charges, its Bi has a partly filled s shell, so in the real crystal those ions may split into two valences, and have no moments. In our tests the lowest forms of BaBiO₃, SrBiO₃ and BiO₂ had two Bi sites and no moments."]}, "run_times": {"this_property": ["HSE06 single point with band energies, 2 runs (38 atoms, 3×3×3 k-mesh, bands at 5 k-points, spin-polarised): 3.1 to 3.4 min each on 32 vCPUs (AMD EPYC)."]}}